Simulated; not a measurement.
{"formula": "RbPH2", "space_group": "C2/c", "property": "spin–orbit splittings at the band edges", "method": {"name": "r²SCAN with spin–orbit coupling", "program": "dft", "known_error": "In our tests on 11 semiconductors with no atom heavier than tellurium, r²SCAN's split-off energies were typically 5% under the measured ones (in Carrier and Wei, arXiv:cond-mat/0403409), while its gaps are usually too narrow, and its spin splittings have had only one test against measurement (Sakano et al., arXiv:1205.3005)."}, "notes": ["The bands, and so the gap, were made self-consistent with spin–orbit coupling, with no atom moved.", "The crystal has an inversion, which with time reversal keeps every level twofold, so no band's spins are split.", "Coordinates of k are in the reciprocal axes of the conventional cell.", "The remaining notes are on the crystal's structure and ground state.", "The gap in r²SCAN is typically 20 to 30% too narrow, by our tests."], "structure": {"cell": {"a": 7.188, "b": 7.291, "c": 7.154, "beta": 105.21}, "sites": [["Rb", "4e", 0, 0.2282, 0.25], ["P", "4e", 0, 0.7493, 0.25], ["H", "8f", 0.117, 0.3854, 0.8712]], "relaxed_in": "r²SCAN", "starting_structure": "a calculated one from the Alexandria database"}, "values": {"r²SCAN_gap_without_the_coupling_eV": 2.48, "r²SCAN_gap_with_the_coupling_eV": 2.47, "valence_top_at": "Γ", "conduction_bottom_at": "near k = (0.06, 0, 0.1)", "valence_spin_splitting_meV": 0, "valence_spin_splitting_coefficient_α_eV_Å": 0, "conduction_spin_splitting_meV": 0, "conduction_spin_splitting_coefficient_α_eV_Å": 0}, "ground_state": {"method": "r²SCAN", "program": "dft", "energy_above_hull_meV_per_atom": 0, "magnetic_order": "none"}, "notes_on_the_results": {"notes": ["Without the coupling, neither edge is a threefold level that lies clear of the other bands, so no split-off energy is given."]}, "run_times": {"this_property": ["r²SCAN+SOC single point with band energies (8 atoms, 50 k-points, with a search for the band edges over many further k-points): 5 s on 16 vCPUs (Intel Xeon)."]}}